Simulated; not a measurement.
{"formula": "LiTl3Np2Te6", "space_group": "C2/m", "property": "relaxed structure and formation energy", "method": {"name": "r²SCAN+rVV10", "program": "dft", "known_error": "On compounds of Pa to Cm in our tests, with or without rVV10, it missed over 50 measured formation enthalpies by 0.07 to 0.08 eV per atom and 147 volumes by 2.2% on average."}, "notes": ["A learned potential took the relaxation's first steps, and DFT finished it. No distortion of lower symmetry was looked for, except any that an order of spins or orbitals brings, so the crystal may be unstable against one.", "The values with spin–orbit coupling rest on a further run, with no atom moved and the spins started along c. All the others leave it out. With Pa to Cm we haven't tested the coupling's effect on the formation energy against measurement, and it can differ much between functionals and between programs.", "The hull is built from a list of measured and predicted phases of these elements, in the same method. Most of those were relaxed by a learned potential and then loosely by DFT, which in a few left the potential's cell as it was.", "In our tests the cohesive energies of Th to Cm missed by up to 1 eV per atom.", "Without spin–orbit coupling, which lowers free atoms of Tl, Pb, Bi and Po, the cohesive energy is too high.", "A label such as Tl1 counts that element's sites, in the structure's order.", "The formation energy is relative to bcc Li, hcp Tl, α-Np and trigonal Te.", "Our list of phases has no other structure of this formula, so none was compared.", "A partly filled 5f shell has several states in r²SCAN, and a calculation can end in one that is up to 0.1 eV per atom above the lowest, with another gap and another ranking of the magnetic orders.", "The moments on neptunium are the spins alone, without the orbital moment, which opposes the spin and is usually as large or larger. The real moments on neptunium, and their order, may be quite different, or they may vanish.", "Neptunium has no stable isotope, so this crystal is radioactive.", "With moments on an open 5f shell, the gap in r²SCAN+rVV10 was typically one to two thirds of HSE06's in our tests, both without spin–orbit coupling, which may narrow them.", "With spin–orbit coupling a gap in r²SCAN+rVV10 is usually too narrow, so it needn't be nearer the real one than the gap without.", "r²SCAN+rVV10 can choose the wrong magnetic order, or give one to a crystal that really has none."], "structure": {"cell": {"a": 7.632, "b": 13.215, "c": 8.423, "beta": 107.44}, "sites": [["Li", "2a", 0, 0, 0], ["Tl", "2d", 0, 0.5, 0.5], ["Tl", "4h", 0, 0.1644, 0.5], ["Np", "4g", 0, 0.3328, 0], ["Te", "4i", 0.2682, 0, 0.7901], ["Te", "8j", 0.2428, 0.1705, 0.2174]], "relaxed_in": "r²SCAN+rVV10", "before_relaxation": {"source": "a calculated one from the Alexandria database", "space_group": "C2/m", "cell": {"a": 7.662, "b": 13.27, "c": 8.503, "beta": 107.29}, "sites": [["Li", "2a", 0, 0, 0], ["Tl", "2d", 0, 0.5, 0.5], ["Tl", "4h", 0, 0.1641, 0.5], ["Np", "4g", 0, 0.3328, 0], ["Te", "4i", 0.2712, 0, 0.7937], ["Te", "8j", 0.2417, 0.171, 0.2123]]}}, "values": {"formation_energy_eV_per_atom": -0.837, "energy_above_hull_meV_per_atom": 49, "cohesive_energy_eV_per_atom": 3.63, "band_gap_eV": 0.7, "gap_is_direct": false, "least_direct_gap_eV": 0.78, "density_g_per_cm3": 7.62, "volume_Å3_per_atom": 33.77, "magnetic_order": "antiferromagnetic", "kind_of_order_is_decided_in_this_method": true, "net_moment_μB_per_formula_unit": 0.0, "formation_energy_with_spin_orbit_eV_per_atom": -0.798, "band_gap_with_spin_orbit_eV": 0.51, "dimensions_of_bonding": 3, "is_polar": false, "nearest_neighbours_Å": {"Np–Te": 3.04, "Li–Te": 3.08, "Tl–Te": 3.39}, "neighbours": {"Li": "6 Te (2 at 3.08 and 4 at 3.14 Å) [LiTe₆ octahedron]", "Tl1": "6 Te (2 at 3.42 and 4 at 3.43 Å) [TlTe₆ octahedron, angles 79 to 101°]", "Tl2": "6 Te (2 at 3.39, 2 at 3.43 and 2 at 3.45 Å) [TlTe₆ octahedron, angles 79 to 102°]", "Np": "6 Te (2 at 3.04 and 4 at 3.06 Å) [NpTe₆ octahedron]", "Te1": "2 Np at 3.04 Å, 1 Li at 3.08 Å and 3 Tl (1 at 3.42 and 2 at 3.45 Å)", "Te2": "2 Np at 3.06 Å, 1 Li at 3.14 Å and 3 Tl (1 at 3.39 and 2 at 3.43 Å)"}, "lowest_mixture_of_other_formulas": [{"formula": "Tl9NpTe6", "space_group": "I4/m", "share_of_atoms": 0.333, "formation_energy_eV_per_atom": -0.52, "structure_is_by_analogy": true}, {"formula": "Np2Te5", "space_group": "Cmcm", "share_of_atoms": 0.292, "formation_energy_eV_per_atom": -1.069, "structure_is_by_analogy": true}, {"formula": "TlNpTe2", "space_group": "R-3m", "share_of_atoms": 0.25, "formation_energy_eV_per_atom": -1.017, "structure_is_from": "OQMD"}, {"formula": "Li2Te", "space_group": "Fm-3m", "share_of_atoms": 0.125, "formation_energy_eV_per_atom": -1.178, "structure_is_from": "the Materials Project"}], "energy_above_that_mixture_meV_per_atom": 49}, "notes_on_the_results": {"notes": ["Through its 6 Te, Li shares edges with 6 Tl and 6 Np, and corners with 6 Tl. Through its 6 Te, each Tl shares edges with 2 Li, 6 Tl and 4 Np, and corners with 2 Li and 4 Np. Through its 6 Te, Np shares edges with 3 Li, 6 Tl and 3 Np, and corners with 6 Tl.", "The band gap is indirect, from the zone-boundary point k = (0, 0, 0.5) to the zone-boundary point k = (0.5, 0.5, −0.5). The least direct gap lies at the zone-boundary point k = (0, 1, 0). Here k is in the reciprocal axes of the conventional cell.", "Spin–orbit coupling changes the gap by at most a third, and on average narrows the direct gaps by under a third of the least one, so the bands are taken not to be inverted by it."]}, "run_times": {"relaxation_and_ground_state": ["The learned potential PET-OMat, first guess at the structure, which DFT may not use (12 atoms): 8 s on 4 vCPUs (Intel Xeon).", "r²SCAN+rVV10 single point (12 atoms, 3×3×3 k-mesh, spin-polarised): 66 s on 4 vCPUs (AMD EPYC).", "r²SCAN+rVV10 single point, 15 runs (spin-polarised, light settings): from 39 s (12 atoms, 108 k-points) to 2.0 h (24 atoms, 72 k-points) on 16 vCPUs (Intel Xeon), summing to 2.9 h.", "r²SCAN+rVV10 relaxation, 4 runs (12 atoms, spin-polarised): from 4.2 min (100 k-points, 8 steps) to 6.4 min (48 k-points, 7 steps) on 16 vCPUs, summing to 22 min.", "r²SCAN+rVV10 single point with band energies, 3 runs (12 atoms, spin-polarised): from 2.0 min (30 k-points, bands at 11 k-points) to 4.3 min (100 k-points, bands at 119 k-points) on 16 vCPUs (Intel Xeon), summing to 10 min.", "r²SCAN+rVV10+SOC single point with band energies, 2 runs (12 atoms, 30 k-points): 7.8 min (bands at 11 k-points) and 30 min (with a search for the band edges over many further k-points) on 16 vCPUs (Intel Xeon).", "Together these used 64 vCPU-hours."]}}